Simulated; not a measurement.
{"formula": "InPuSnBr6", "space_group": "P-31c", "property": "refractive index and optical absorption", "method": {"name": "r²SCAN+rVV10 by independent particles, moved to HSE06's gap, without excitons, local fields, phonons or spin–orbit coupling", "program": "dft", "known_error": "We have no test on magnets, and in our tests on 54 other crystals with direct gaps over 1.2 eV, it missed the refractive index measured below the gap by 3% on average."}, "notes": ["Spin–orbit coupling, which is left out, splits a partly filled f shell, and may change the gap and this spectrum markedly.", "The onsets share the error of HSE06's gap. We have no test on such magnets, and in our tests on four magnetic dioxides of actinides HSE06 missed the measured gap by 0.3 eV on average.", "The remaining notes are on the crystal's structure and ground state.", "A partly filled 5f shell has several states in r²SCAN, and a calculation can end in one that is up to 0.1 eV per atom above the lowest, with another gap and another ranking of the magnetic orders.", "r²SCAN puts the filled 5f levels of plutonium too high and the empty ones too low, so the real gap may be much wider than r²SCAN's, as it was by 1.5 to 2 eV in our tests of three dioxides.", "r²SCAN+rVV10 can choose the wrong magnetic order, or give one to a crystal that really has none."], "caution": "Some of these results are doubtful; see the notes after them.", "structure": {"cell": {"a": 7.569, "c": 13.386}, "sites": [["In", "2b", 0, 0, 0], ["Pu", "2c", "1/3", "2/3", 0.25], ["Sn", "2d", "2/3", "1/3", 0.25], ["Br", "12i", 0.0089, 0.3673, 0.1276]], "relaxed_in": "r²SCAN+rVV10", "starting_structure": "a calculated one from the Alexandria database"}, "values": {"refractive_index_at_long_wavelengths": 2.02, "electronic_permittivity": 4.07, "refractive_index_at_589_nm": 2.1, "refractive_index_at_589_nm_by_polarisation": {"across c": 2.12, "along c": 2.06}, "birefringence_at_long_wavelengths": 0.051, "birefringence_at_589_nm": 0.056, "abbe_number": null, "onset_of_direct_absorption_at_1_per_μm_eV": 2.64, "onset_above_band_gap_eV": 0.38, "onset_of_direct_absorption_at_10_per_μm_eV": 4.5, "direct_absorption_at_589_nm_per_μm": 0, "efficiency_of_an_ideal_solar_cell_0.5_μm_thick_by_direct_absorption_percent": 7.1}, "ground_state": {"method": "r²SCAN+rVV10", "program": "dft", "energy_above_hull_meV_per_atom": 53, "magnetic_order": "ferromagnetic", "kind_of_order_is_decided_in_this_method": false}, "notes_on_the_results": {"notes": ["Every transition is moved up by 1.37 eV, which makes the least direct gap 2.30 eV, as in HSE06. The band gap in HSE06 is 2.25 eV, and without phonons nothing is absorbed between the two.", "The transition across r²SCAN+rVV10's least direct gap, at Γ, is weak: its Kane energy 2|p|²/m is 0.01 eV, as a mean over polarisations (0.01 across c and 0.02 along c). That is summed over the 3 transitions within about 0.03 eV of the lowest. The first transition at that point whose mean Kane energy is 1 eV or more lies 1.81 eV higher.", "Direct absorption that is under 1 per μm, but can still matter in a thick piece, begins at the least direct gap of 2.30 eV.", "Some polarisation reaches 1 per μm at 2.58 eV, and at 2.67 eV all of them do, a spread of 0.09 eV. By axis, it is first reached at 2.62 eV across c and 2.67 eV along c.", "Up to 9 eV, the mean ε₂, smoothed by 0.1 eV, has peaks of 0.24 at 3.4 eV, 5.8 at 5.4 eV and 7.5 at 7.1 eV.", "The mean index rises by 0.0729 from 656 to 486 nm, for an Abbe number of 15.1, which doesn't count, since the crystal absorbs at or near those wavelengths.", "Sunlight (AM1.5G) offers 9.7 mA/cm² above the band gap of 2.25 eV, of which a film 500 nm thick on a mirror, with no reflection at its front, absorbs 4.0. With only the radiative loss of a perfect absorber with that gap, a film's efficiency would be 7.1%. That is as uncertain as the absorption near the edge.", "The shift exceeds the gap that it corrects, so the strength of the absorption near the edge is uncertain. Where that absorption is strong, the index is uncertain too, even at long wavelengths. In a magnet one shift for all transitions is crude, and those within an ion's own shell, which colour many such crystals, are missing. Its magnetic order, with its orbitals, has less symmetry than the given structure, and so adds to any difference between polarisations. Domains, or warmth, would average that part out. With Pu, spin–orbit coupling could lower the edge by anything from almost nothing to about 1.2 eV, and no value from this spectrum is corrected for that. If p, d or f levels of Pu form a band edge, spin–orbit coupling mixes them, which can brighten a weak or forbidden transition, though not one that parity forbids, and can shrink the spread between polarisations. r²SCAN+rVV10 misplaces the f levels of Pu, so the transitions from or to them are unreliable.", "The order of its spins splits polarisations that the given structure makes alike, so the spread of the onsets is unsure, and the birefringence may owe something to that order.", "The remaining notes are on the crystal's structure and ground state.", "The ground state's moments on plutonium are the spins alone, without the orbital moments that spin–orbit coupling brings. The real moments on plutonium, and their order, may be quite different, or they may vanish.", "The magnetic order is undecided, since the lowest states are too close to rank with confidence.", "The gap depends on the order: in r²SCAN+rVV10 and on the same k-points, another state, with opposed spins and no net moment, has a gap that is 0.10 eV wider.", "A distortion to a lower symmetry strains the crystal by up to 0.5% and shifts atoms by up to 0.04 Å, which is averaged out in the structure that is given."]}, "run_times": {"this_property": ["HSE06 single point with band energies, 2 runs (18 atoms, 12 k-points, bands at 3 k-points, spin-polarised): 5.2 to 6.6 min each on 32 vCPUs (Intel Xeon).", "PBEsol+U single point, 3 runs (18 atoms, 4 k-points, spin-polarised): 14 to 79 s each on 4 vCPUs (AMD EPYC), summing to 2.2 min.", "PBEsol+U search for the lowest filling of the orbitals (18 atoms, 4 k-points, spin-polarised, light settings): 96 s on 4 vCPUs (AMD EPYC).", "r²SCAN+rVV10 single point with independent-particle optics, 2 runs (18 atoms, 60 k-points, spin-polarised): 4.2 min (1 k-point for the optics, 55 empty bands) and 30 min (136 empty bands, k·p interpolation between the k-points) on 16 vCPUs (Intel Xeon).", "Together these used 16 vCPU-hours."]}}